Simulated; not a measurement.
{"material": "Cr on GaN(0001)", "family": "contacts to nitride semiconductors", "design": {"semiconductor": "GaN", "face": "(0001)", "contact": "Cr"}, "name": "Cr on GaN(0001)", "semiconductor": "GaN", "semiconductor_face": "(0001)", "contact": "Cr", "contact_structure": "bcc", "contact_space_group": "Im-3m", "spin": "none, so any magnetic order is left out", "terminating_element": null, "segregated_element": null, "method": "Periodic cells of alternating semiconductor and contact, each with two interfaces and its own orientation of the contact, which takes the strain. The learned potential PET-MAD chose each cell's endings and arrangement. Our DFT code then relaxed all but the semiconductor's middle in r²SCAN (PAW, 480 eV). A barrier joins r²SCAN's Fermi level to the bulk's HSE06 band edges through the electrostatic potential in that middle, with spin–orbit coupling in the valence edge. It is the named face's, and the interface energy is the mean of that face's and the opposite one's. The interface energy is against the bulk semiconductor and the strained contact, whose strain energy is the learned potential's, at the chemical potentials given, which are in the middle of any range that is left free, and against the pure element for any added atoms. That with no reservoir has each cell at the potentials that favour it least, of those that the two crystals allow. A relaxation has settled once its forces are under 0.12 eV/Å and the next step promises under 0.03 eV, or once they are under 0.35 eV/Å and two steps have gained under 0.03 eV.", "check_against_measurements": {"summary": "This method failed its comparison with measurements on such contacts. Against published electron barriers of 13 contacts on GaN and AlN, it was 1.16 eV off (root mean square), though studies of n-type and p-type layers differ by more than that among themselves. Within one study, the difference between two contacts was 1.00 eV off, which is worse than the 0.42 eV of predicting none. AlGaN₂, BN, most compounds and interface energies are unchecked. That comparison came before the search was made to favour stoichiometric faces, and a rerun of most of its cases was still worse than predicting none. The calculated gaps of GaN and AlN are 3.15 and 5.61 eV, against a measured 3.43 (Liu et al., MRS Proceedings) and 6.02 (Physical Review B 82, 075208, 2010). So these values are this method's, and aren't known to be a real contact's.", "properties": {}}, "notes": ["on this polar face the barrier is rough, as the potential's slope in the semiconductor's middle is followed in a straight line to the face", "every interface is clean and at 0 K; the search lets the outer 3 to 4 Å of each crystal mix, which for a reactive metal can take up most or all of the contact, as that may be only 11 Å thick", "the search is short and can miss the lowest arrangement, and the barriers have no image lowering or band bending", "the k-mesh is shifted to leave out the zone's centre, so states at a band's very edge aren't sampled; a negative barrier means that the Fermi level lies in the band, and its size is rough", "VASP supplied the band edges' small steps from the k-mesh to the true extrema, and the spin–orbit shift", "in choosing the cells, any more or less N than a stoichiometric face has was priced at whichever end of the semiconductor's range of chemical potentials favours it least", "the search could add or remove outer atoms, so the element that meets the contact needn't be the one that usually ends this face"], "caution": "Some of these results are doubtful; see the notes after them.", "electron_barrier_eV": 0.97, "hole_barrier_eV": 2.18, "hse06_band_gap_eV": 3.15, "interface_energy_J_per_m2": 1.71, "interface_energy_with_no_reservoir_J_per_m2": 2.21, "values_are": "means over the cells", "cells_without_a_result": 0, "barrier_standard_error_eV": 0.16, "barrier_standard_error_is": "from the 0.27 eV by which such a contact's cells usually scatter", "chemical_potentials_against_the_elements_eV": {"Ga": -0.65, "N": -0.65, "Cr": 0.0}, "cells": [{"contact_face": "(100)", "contact_strains_percent": [-1.4, -2.4], "area_angstrom2": 61.6, "formula": "Cr72Ga56N64", "electron_barrier_eV": 0.75, "hole_barrier_eV": 2.4, "interface_energy_J_per_m2": 1.41, "rough_electron_barrier_at_the_opposite_face_eV": 0.55, "k_mesh": [6, 2, 1], "largest_force_eV_per_angstrom": 0.1, "relaxation_settled": true, "thickest_mixed_layer_angstrom": 0.0, "contact_atoms": 72, "contact_atoms_over_3.6_angstrom_from_the_semiconductors": 42, "structure_from_the_learned_potential": {"lattice_angstrom": [[0.0, 5.523, 0.0], [-11.159, -2.761, 0.0], [-0.004, -1.267, 34.642]], "species": ["Cr", "Cr", "Cr", "Cr", "Cr", "Cr", "Cr", "Cr", "Cr", "Cr", "Cr", "Cr", "Cr", "Cr", "Cr", "Cr", "Cr", "Cr", "Cr", "Cr", "Cr", "Cr", "Cr", "Cr", "N", "N", "N", "N", "N", "N", "N", "Ga", "Ga", "Ga", "Ga", "Ga", "Ga", "Ga", "N", "N", "N", "N", "N", "N", "N", "Ga", "Ga", "Ga", "Ga", "Ga", "Ga", "Ga", "N", "N", "N", "N", "N", "N", "N", "Ga", "Ga", "Ga", "Ga", "Ga", "Ga", "Ga", "N", "N", "N", "N", "N", "N", "N", "Ga", "Ga", "Ga", "Ga", "Ga", "Ga", "Ga", "N", "N", "N", "N", "N", "N", "N", "Ga", "Ga", "Ga", "Ga", "Ga", "Ga", "Ga", "N", "N", "N", "N", "N", "N", "N", "Ga", "Ga", "Ga", "Ga", "Ga", "Ga", "Ga", "N", "N", "N", "N", "N", "N", "N", "Ga", "Ga", "Ga", "Ga", "Ga", "Ga", "Ga", "N", "N", "N", "Ga", "Ga", "N", "Ga", "Ga", "Ga", "N", "N", "Ga", "N", "Ga", "N", "N", "N", "N", "N", "N", "N", "N", "Cr", "Cr", "Cr", "Cr", "Cr", "Cr", "Cr", "Cr", "Cr", "Cr", "Cr", "Cr", "Cr", "Cr", "Cr", "Cr", "Cr", "Cr", "Cr", "Cr", "Cr", "Cr", "Cr", "Cr", "Cr", "Cr", "Cr", "Cr", "Cr", "Cr", "Cr", "Cr", "Cr", "Cr", "Cr", "Cr", "Cr", "Cr", "Cr", "Cr", "Cr", "Cr", "Cr", "Cr", "Cr", "Cr", "Cr", "Cr"], "cartesian_positions_angstrom": [[-3.17, 0.099, -15.413], [-0.381, 0.097, -15.419], [-5.96, 0.096, -15.419], [-8.749, 2.857, -15.416], [-8.752, 0.096, -15.415], [-5.959, 2.859, -15.398], [-0.382, 2.86, -15.393], [-3.171, 2.862, -15.367], [-4.571, 1.466, -13.895], [-10.14, -1.285, -13.911], [-7.358, 1.475, -13.912], [-1.77, 1.466, -13.892], [-10.136, 1.481, -13.906], [-7.361, -1.282, -13.908], [-4.57, 4.258, -13.888], [-1.768, 4.259, -13.885], [-0.208, 0.079, -12.578], [-3.178, 0.1, -12.576], [-6.144, 0.078, -12.577], [-5.657, 2.853, -12.534], [-8.474, 2.835, -12.553], [-9.031, 0.075, -12.553], [-0.683, 2.858, -12.528], [-3.164, 2.843, -12.405], [-1.639, 2.77, -10.775], [-4.724, 2.769, -10.777], [-9.571, -0.001, -10.704], [-7.954, 2.759, -10.701], [0.0, 5.512, -10.677], [-6.364, -0.011, -10.677], [-3.182, -0.018, -10.668], [-4.768, -0.935, -10.055], [-1.596, 4.589, -10.054], [-6.368, 1.817, -10.05], [0.004, 1.816, -10.05], [-7.954, -0.934, -10.048], [-9.57, 1.828, -10.047], [-3.182, 1.784, -9.994], [-6.364, 1.848, -8.12], [-0.006, 1.848, -8.12], [-1.591, 4.599, -8.114], [-4.779, -0.924, -8.114], [-7.969, -0.917, -8.112], [-9.56, 1.844, -8.111], [-3.185, 1.844, -8.088], [-6.372, 0.002, -7.457], [0.002, 0.002, -7.456], [-9.562, 0.003, -7.456], [-7.967, 2.764, -7.456], [-3.185, -0.01, -7.444], [-1.587, 2.768, -7.441], [-4.783, 2.768, -7.441], [-9.565, -0.0, -5.518], [-6.375, 0.002, -5.519], [-7.968, 2.761, -5.518], [-3.187, -0.001, -5.511], [-4.782, 2.762, -5.51], [0.002, 0.002, -5.518], [-1.592, 2.762, -5.51], [0.004, 1.841, -4.859], [-7.969, -0.92, -4.862], [-9.563, 1.842, -4.862], [-4.783, -0.918, -4.858], [-6.377, 1.841, -4.859], [-1.59, 4.604, -4.858], [-3.186, 1.841, -4.858], [0.0, 1.841, -2.917], [-7.971, -0.92, -2.917], [-9.565, 1.841, -2.917], [-4.783, -0.92, -2.917], [-6.377, 1.841, -2.917], [-1.594, 4.602, -2.917], [-3.188, 1.841, -2.917], [-9.565, 0.0, -2.277], [-6.377, 0.0, -2.277], [-7.971, 2.761, -2.277], [-3.188, 0.0, -2.277], [-4.783, 2.761, -2.277], [0.0, 0.0, -2.277], [-1.594, 2.761, -2.277], [-9.565, 0.0, -0.32], [-6.377, 0.0, -0.32], [-7.971, 2.761, -0.32], [-3.188, 0.0, -0.32], [-4.783, 2.761, -0.32], [0.0, 0.0, -0.32], [-1.594, 2.761, -0.32], [0.0, 1.841, 0.32], [-7.971, -0.92, 0.32], [-9.565, 1.841, 0.32], [-4.783, -0.92, 0.32], [-6.377, 1.841, 0.32], [-1.594, 4.602, 0.32], [-3.188, 1.841, 0.32], [0.0, 1.841, 2.277], [-7.971, -0.92, 2.277], [-9.565, 1.841, 2.277], [-4.783, -0.92, 2.277], [-6.377, 1.841, 2.277], [-1.594, 4.602, 2.277], [-3.188, 1.841, 2.277], [-9.565, 0.0, 2.917], [-6.377, 0.0, 2.917], [-7.971, 2.761, 2.917], [-3.188, 0.0, 2.917], [-4.783, 2.761, 2.917], [0.0, 0.0, 2.917], [-1.594, 2.761, 2.917], [-9.578, 0.001, 4.89], [-6.389, 0.002, 4.884], [-7.96, 2.76, 4.888], [-3.191, -0.003, 4.888], [-4.778, 2.758, 4.892], [0.009, 0.001, 4.882], [-1.598, 2.758, 4.891], [-0.011, 1.835, 5.501], [-7.983, -0.92, 5.49], [-9.555, 1.845, 5.491], [-4.795, -0.918, 5.487], [-6.366, 1.838, 5.503], [-1.585, 4.605, 5.485], [-3.188, 1.835, 5.504], [-4.825, -0.905, 7.456], [-1.562, 4.616, 7.449], [-8.02, -0.912, 7.468], [-3.194, -0.042, 8.09], [-6.442, 0.002, 8.115], [-9.527, 1.852, 7.47], [-11.107, -2.765, 8.124], [-9.62, 0.021, 8.072], [-7.927, 2.782, 8.088], [-3.192, 1.821, 7.511], [-0.034, 1.831, 7.501], [-4.76, 2.791, 8.093], [-6.351, 1.837, 7.502], [-1.621, 2.791, 8.088], [-4.544, 2.986, 10.107], [-1.802, 2.988, 10.1], [-7.419, 2.977, 10.089], [-1.725, 0.233, 10.255], [-4.615, 0.236, 10.263], [-7.302, 0.218, 10.124], [-10.116, 0.218, 10.078], [-10.175, -2.538, 10.154], [-3.163, 1.534, 10.573], [-5.974, 1.666, 10.581], [-0.385, 1.656, 10.586], [-3.168, 4.452, 10.529], [-5.977, -1.223, 10.571], [-0.375, 4.315, 10.567], [-8.747, 1.555, 10.575], [-8.752, -1.129, 10.574], [-4.546, 2.975, 12.153], [-1.789, 2.976, 12.153], [-4.562, 0.206, 12.206], [-7.361, 2.974, 12.152], [-1.776, 0.204, 12.209], [-10.141, 0.212, 12.157], [-7.342, 0.21, 12.157], [-10.15, -2.552, 12.159], [-3.171, 4.349, 13.558], [-5.962, -1.17, 13.535], [-0.38, 4.353, 13.539], [-3.171, 1.596, 13.541], [-8.751, 1.594, 13.523], [-8.751, -1.168, 13.522], [-5.961, 1.596, 13.528], [-0.381, 1.595, 13.53], [-4.568, 0.212, 15.006], [-7.356, 0.212, 14.976], [-10.146, 0.211, 14.971], [-1.777, 2.972, 14.99], [-4.567, 2.972, 14.987], [-7.358, 2.972, 14.97], [-10.146, -2.55, 14.981], [-1.776, 0.212, 15.005], [-3.173, 1.593, 16.409], [-5.962, 1.592, 16.394], [-8.751, 1.592, 16.385], [-0.382, 4.353, 16.393], [-3.173, 4.353, 16.404], [-5.964, -1.17, 16.391], [-8.754, -1.17, 16.385], [-0.383, 1.592, 16.396], [-1.779, 2.975, 17.855], [-4.568, 2.975, 17.853], [-7.359, 2.972, 17.837], [-10.148, -2.551, 17.839], [-1.779, 0.21, 17.857], [-4.568, 0.21, 17.856], [-7.358, 0.21, 17.837], [-10.148, 0.211, 17.838]]}, "structure_relaxed_in_r2scan": {"lattice_angstrom": [[0.0, 5.523, 0.0], [-11.159, -2.761, 0.0], [-0.01, -1.209, 34.804]], "species": ["Cr", "Cr", "Cr", "Cr", "Cr", "Cr", "Cr", "Cr", "Cr", "Cr", "Cr", "Cr", "Cr", "Cr", "Cr", "Cr", "Cr", "Cr", "Cr", "Cr", "Cr", "Cr", "Cr", "Cr", "N", "N", "N", "N", "N", "N", "N", "Ga", "Ga", "Ga", "Ga", "Ga", "Ga", "Ga", "N", "N", "N", "N", "N", "N", "N", "Ga", "Ga", "Ga", "Ga", "Ga", "Ga", "Ga", "N", "N", "N", "N", "N", "N", "N", "Ga", "Ga", "Ga", "Ga", "Ga", "Ga", "Ga", "N", "N", "N", "N", "N", "N", "N", "Ga", "Ga", "Ga", "Ga", "Ga", "Ga", "Ga", "N", "N", "N", "N", "N", "N", "N", "Ga", "Ga", "Ga", "Ga", "Ga", "Ga", "Ga", "N", "N", "N", "N", "N", "N", "N", "Ga", "Ga", "Ga", "Ga", "Ga", "Ga", "Ga", "N", "N", "N", "N", "N", "N", "N", "Ga", "Ga", "Ga", "Ga", "Ga", "Ga", "Ga", "N", "N", "N", "Ga", "Ga", "N", "Ga", "Ga", "Ga", "N", "N", "Ga", "N", "Ga", "N", "N", "N", "N", "N", "N", "N", "N", "Cr", "Cr", "Cr", "Cr", "Cr", "Cr", "Cr", "Cr", "Cr", "Cr", "Cr", "Cr", "Cr", "Cr", "Cr", "Cr", "Cr", "Cr", "Cr", "Cr", "Cr", "Cr", "Cr", "Cr", "Cr", "Cr", "Cr", "Cr", "Cr", "Cr", "Cr", "Cr", "Cr", "Cr", "Cr", "Cr", "Cr", "Cr", "Cr", "Cr", "Cr", "Cr", "Cr", "Cr", "Cr", "Cr", "Cr", "Cr"], "cartesian_positions_angstrom": [[-3.182, 0.096, -15.488], [-0.401, 0.096, -15.464], [-5.963, 0.095, -15.471], [-8.774, 2.849, -15.444], [-8.748, 0.088, -15.445], [-5.972, 2.857, -15.446], [-0.39, 2.858, -15.438], [-3.183, 2.862, -15.414], [-4.576, 1.458, -13.96], [-10.157, -1.3, -13.939], [-7.366, 1.462, -13.94], [-1.791, 1.459, -13.963], [-10.144, 1.463, -13.934], [-7.375, -1.298, -13.938], [-4.574, 4.26, -13.944], [-1.787, 4.261, -13.941], [-0.159, 0.037, -12.604], [-3.184, 0.175, -12.623], [-6.208, 0.038, -12.607], [-5.586, 2.869, -12.576], [-8.453, 2.808, -12.553], [-9.07, 0.05, -12.548], [-0.777, 2.86, -12.572], [-3.177, 2.821, -12.376], [-1.635, 2.767, -10.746], [-4.738, 2.767, -10.748], [-9.568, 0.001, -10.673], [-7.966, 2.762, -10.673], [-0.005, 5.51, -10.654], [-6.369, -0.012, -10.655], [-3.187, -0.019, -10.666], [-4.775, -0.928, -10.061], [-1.6, 4.594, -10.06], [-6.371, 1.819, -10.07], [-0.002, 1.818, -10.068], [-7.957, -0.929, -10.05], [-9.575, 1.833, -10.05], [-3.188, 1.776, -9.998], [-6.367, 1.849, -8.109], [-0.007, 1.849, -8.108], [-1.596, 4.6, -8.094], [-4.779, -0.923, -8.094], [-7.972, -0.916, -8.09], [-9.563, 1.845, -8.09], [-3.188, 1.842, -8.076], [-6.374, 0.004, -7.467], [-0.001, 0.004, -7.466], [-9.567, 0.003, -7.464], [-7.967, 2.764, -7.464], [-3.188, -0.01, -7.45], [-1.588, 2.767, -7.451], [-4.787, 2.767, -7.451], [-9.567, 0.0, -5.509], [-6.376, 0.003, -5.51], [-7.969, 2.762, -5.509], [-3.188, 0.0, -5.502], [-4.782, 2.762, -5.502], [0.0, 0.003, -5.51], [-1.594, 2.762, -5.502], [0.002, 1.841, -4.868], [-7.971, -0.919, -4.872], [-9.565, 1.842, -4.872], [-4.784, -0.918, -4.868], [-6.378, 1.841, -4.868], [-1.592, 4.604, -4.868], [-3.188, 1.842, -4.867], [0.0, 1.841, -2.917], [-7.971, -0.92, -2.917], [-9.565, 1.841, -2.917], [-4.783, -0.92, -2.917], [-6.377, 1.841, -2.917], [-1.594, 4.602, -2.917], [-3.188, 1.841, -2.917], [-9.565, 0.0, -2.277], [-6.377, 0.0, -2.277], [-7.971, 2.761, -2.277], [-3.188, 0.0, -2.277], [-4.783, 2.761, -2.277], [0.0, 0.0, -2.277], [-1.594, 2.761, -2.277], [-9.565, 0.0, -0.32], [-6.377, 0.0, -0.32], [-7.971, 2.761, -0.32], [-3.188, 0.0, -0.32], [-4.783, 2.761, -0.32], [0.0, 0.0, -0.32], [-1.594, 2.761, -0.32], [0.0, 1.841, 0.32], [-7.971, -0.92, 0.32], [-9.565, 1.841, 0.32], [-4.783, -0.92, 0.32], [-6.377, 1.841, 0.32], [-1.594, 4.602, 0.32], [-3.188, 1.841, 0.32], [0.0, 1.841, 2.277], [-7.971, -0.92, 2.277], [-9.565, 1.841, 2.277], [-4.783, -0.92, 2.277], [-6.377, 1.841, 2.277], [-1.594, 4.602, 2.277], [-3.188, 1.841, 2.277], [-9.565, 0.0, 2.917], [-6.377, 0.0, 2.917], [-7.971, 2.761, 2.917], [-3.188, 0.0, 2.917], [-4.783, 2.761, 2.917], [0.0, 0.0, 2.917], [-1.594, 2.761, 2.917], [-9.568, -0.011, 4.882], [-6.375, -0.004, 4.87], [-7.937, 2.748, 4.877], [-3.174, -0.003, 4.855], [-4.778, 2.736, 4.872], [0.018, -0.012, 4.856], [-1.593, 2.745, 4.86], [-0.016, 1.816, 5.507], [-7.961, -0.934, 5.507], [-9.541, 1.847, 5.494], [-4.77, -0.934, 5.472], [-6.353, 1.816, 5.559], [-1.582, 4.588, 5.481], [-3.179, 1.828, 5.521], [-4.749, -0.943, 7.379], [-1.563, 4.578, 7.405], [-7.985, -0.941, 7.462], [-3.166, -0.051, 8.118], [-6.336, -0.122, 8.185], [-9.509, 1.856, 7.446], [-11.143, -2.829, 8.128], [-9.596, -0.004, 7.987], [-7.915, 2.759, 8.138], [-3.166, 1.825, 7.49], [-0.038, 1.788, 7.472], [-4.724, 2.799, 8.116], [-6.325, 1.787, 7.573], [-1.6, 2.785, 8.13], [-4.542, 3.028, 10.132], [-1.775, 3.011, 10.144], [-7.538, 3.017, 10.145], [-1.625, 0.275, 10.483], [-4.734, 0.288, 10.46], [-7.399, 0.314, 10.426], [-10.109, 0.24, 9.86], [-10.143, -2.478, 10.382], [-3.173, 1.455, 10.563], [-6.052, 1.832, 10.659], [-0.257, 1.792, 10.692], [-3.181, 4.642, 10.532], [-6.084, -1.181, 10.551], [-0.245, 4.314, 10.597], [-8.922, 1.526, 10.726], [-8.856, -1.016, 10.717], [-4.566, 3.033, 12.168], [-1.805, 3.029, 12.181], [-4.609, 0.25, 12.318], [-7.387, 3.035, 12.253], [-1.81, 0.252, 12.346], [-10.187, 0.279, 12.367], [-7.385, 0.271, 12.334], [-10.166, -2.484, 12.338], [-3.197, 4.394, 13.621], [-5.982, -1.126, 13.632], [-0.422, 4.41, 13.669], [-3.2, 1.663, 13.599], [-8.766, 1.664, 13.673], [-8.774, -1.112, 13.68], [-5.979, 1.66, 13.614], [-0.427, 1.652, 13.651], [-4.582, 0.268, 15.105], [-7.367, 0.269, 15.122], [-10.161, 0.267, 15.12], [-1.8, 3.027, 15.094], [-4.592, 3.027, 15.081], [-7.383, 3.028, 15.102], [-10.176, -2.492, 15.133], [-1.806, 0.27, 15.119], [-3.195, 1.648, 16.505], [-5.983, 1.648, 16.506], [-8.775, 1.647, 16.524], [-0.41, 4.41, 16.519], [-3.197, 4.409, 16.494], [-5.977, -1.116, 16.504], [-8.766, -1.116, 16.527], [-0.404, 1.65, 16.518], [-1.798, 3.031, 17.97], [-4.588, 3.033, 17.965], [-7.377, 3.025, 17.972], [-10.171, -2.5, 17.976], [-1.801, 0.263, 17.964], [-4.584, 0.264, 17.962], [-7.371, 0.262, 17.972], [-10.166, 0.264, 17.977]]}}, {"contact_face": "(110)", "contact_strains_percent": [-0.4, -2.4], "area_angstrom2": 44.0, "formula": "Cr56Ga40N42", "electron_barrier_eV": 1.09, "hole_barrier_eV": 2.06, "interface_energy_J_per_m2": 2.03, "rough_electron_barrier_at_the_opposite_face_eV": 0.47, "k_mesh": [6, 4, 1], "largest_force_eV_per_angstrom": 0.128, "relaxation_settled": true, "thickest_mixed_layer_angstrom": 0.4, "contact_atoms": 56, "contact_atoms_over_3.6_angstrom_from_the_semiconductors": 32, "structure_from_the_learned_potential": {"lattice_angstrom": [[0.0, 5.523, 0.0], [-7.971, -2.761, 0.0], [1.556, -1.083, 35.47]], "species": ["Cr", "Cr", "Cr", "Cr", "Cr", "Cr", "Cr", "Cr", "Cr", "Cr", "Cr", "Cr", "Cr", "Cr", "Cr", "Cr", "N", "N", "N", "N", "Cr", "Ga", "Ga", "Ga", "Ga", "N", "N", "N", "N", "N", "Ga", "Ga", "Ga", "Ga", "Ga", "N", "N", "N", "N", "N", "Ga", "Ga", "Ga", "Ga", "Ga", "N", "N", "N", "N", "N", "Ga", "Ga", "Ga", "Ga", "Ga", "N", "N", "N", "N", "N", "Ga", "Ga", "Ga", "Ga", "Ga", "N", "N", "N", "N", "N", "Ga", "Ga", "Ga", "Ga", "Ga", "N", "N", "N", "N", "N", "Ga", "Ga", "Ga", "Ga", "Ga", "N", "N", "N", "N", "N", "Ga", "Ga", "Ga", "Ga", "Ga", "N", "N", "N", "Ga", "Cr", "Cr", "Cr", "Cr", "Cr", "Cr", "Cr", "Cr", "Cr", "Cr", "Cr", "Cr", "Cr", "Cr", "Cr", "Cr", "Cr", "Cr", "Cr", "Cr", "Cr", "Cr", "Cr", "Cr", "Cr", "Cr", "Cr", "Cr", "Cr", "Cr", "Cr", "Cr", "Cr", "Cr", "Cr", "Cr", "Cr", "Cr", "Cr"], "cartesian_positions_angstrom": [[-0.327, 2.488, -14.3], [-0.346, 5.234, -14.286], [-4.397, -0.289, -14.284], [-2.328, 3.85, -14.287], [-2.39, 1.081, -14.286], [-6.321, -1.65, -14.255], [-4.34, 2.466, -14.246], [-6.343, 1.112, -14.19], [-2.404, -0.264, -12.435], [-0.344, 1.009, -12.402], [-2.26, 2.483, -12.352], [-4.335, 3.721, -12.301], [-6.358, 2.566, -12.276], [-6.369, -0.224, -12.124], [-4.323, 1.001, -12.096], [-0.413, 3.794, -12.089], [-4.882, 2.648, -10.761], [-7.949, 2.696, -10.733], [-3.167, 0.154, -10.611], [-1.584, 2.838, -10.522], [-3.25, 1.994, -10.182], [-7.848, -0.871, -10.046], [-4.919, -0.78, -10.052], [-6.42, 1.535, -10.029], [-1.628, 4.691, -9.912], [-3.174, 1.857, -8.176], [-6.381, 1.804, -8.119], [-4.788, -0.919, -8.126], [-7.952, -0.93, -8.109], [-1.593, 4.631, -8.033], [-4.768, 2.753, -7.491], [-1.596, 2.753, -7.462], [-3.206, 0.038, -7.451], [-7.948, 2.765, -7.433], [-6.375, -0.018, -7.409], [-6.375, -0.002, -5.495], [-3.194, 0.004, -5.517], [-4.783, 2.762, -5.543], [0.01, 0.002, -5.507], [-1.592, 2.759, -5.521], [-0.004, 1.842, -4.85], [-4.778, -0.926, -4.856], [-6.368, 1.845, -4.854], [-1.594, 4.603, -4.864], [-3.19, 1.845, -4.861], [0.0, 1.841, -2.917], [-4.783, -0.92, -2.917], [-6.377, 1.841, -2.917], [-1.594, 4.602, -2.917], [-3.188, 1.841, -2.917], [-6.377, 0.0, -2.277], [-3.188, 0.0, -2.277], [-4.783, 2.761, -2.277], [0.0, 0.0, -2.277], [-1.594, 2.761, -2.277], [-6.377, 0.0, -0.32], [-3.188, 0.0, -0.32], [-4.783, 2.761, -0.32], [0.0, 0.0, -0.32], [-1.594, 2.761, -0.32], [0.0, 1.841, 0.32], [-4.783, -0.92, 0.32], [-6.377, 1.841, 0.32], [-1.594, 4.602, 0.32], [-3.188, 1.841, 0.32], [0.0, 1.841, 2.277], [-4.783, -0.92, 2.277], [-6.377, 1.841, 2.277], [-1.594, 4.602, 2.277], [-3.188, 1.841, 2.277], [-6.377, 0.0, 2.917], [-3.188, 0.0, 2.917], [-4.783, 2.761, 2.917], [0.0, 0.0, 2.917], [-1.594, 2.761, 2.917], [-6.365, -0.003, 4.875], [-3.196, 0.0, 4.863], [-4.779, 2.765, 4.893], [-0.007, -0.003, 4.883], [-1.601, 2.761, 4.888], [0.008, 1.847, 5.478], [-4.768, -0.913, 5.521], [-6.377, 1.838, 5.489], [-1.62, 4.612, 5.506], [-3.191, 1.82, 5.518], [0.021, 1.849, 7.44], [-1.644, 4.624, 7.461], [-6.382, 1.83, 7.46], [-3.191, 1.802, 7.484], [-4.762, -0.905, 7.505], [-6.362, -0.003, 8.072], [-3.199, 0.004, 8.335], [-1.596, 2.768, 8.007], [-0.025, -0.003, 8.017], [-4.777, 2.758, 8.052], [-1.522, 2.77, 9.909], [-0.064, 0.009, 9.919], [-4.805, 2.764, 9.972], [-6.785, 0.011, 10.885], [-0.895, 1.34, 10.98], [-0.886, 4.195, 10.989], [-2.941, 2.781, 11.079], [-6.615, 2.774, 11.087], [-4.718, -1.299, 11.133], [-4.714, 1.32, 11.135], [-2.845, 0.015, 11.137], [-0.78, 2.77, 13.065], [-2.778, 4.142, 13.097], [-2.777, 1.398, 13.097], [-6.788, -1.386, 13.064], [-0.796, 0.008, 13.09], [-6.784, 1.401, 13.067], [-4.784, 2.769, 13.149], [-4.803, 0.006, 13.171], [-2.778, 2.767, 15.118], [-0.793, 4.146, 15.117], [-2.775, 0.006, 15.135], [-4.786, 1.383, 15.124], [-6.784, 2.766, 15.105], [-0.794, 1.386, 15.118], [-4.786, -1.371, 15.121], [-6.795, 0.005, 15.136], [-2.788, 4.148, 17.146], [-0.793, 0.005, 17.153], [-2.791, 1.386, 17.148], [-4.784, 2.766, 17.149], [-6.778, -1.373, 17.145], [-0.8, 2.766, 17.157], [-4.782, 0.005, 17.149], [-6.775, 1.385, 17.149], [-2.806, 0.001, 19.179], [-0.804, 1.388, 19.167], [-2.796, 2.767, 19.179], [-4.782, -1.373, 19.157], [-6.76, -0.002, 19.179], [-0.798, 4.147, 19.171], [-4.774, 1.386, 19.183], [-6.769, 2.767, 19.178]]}, "structure_relaxed_in_r2scan": {"lattice_angstrom": [[0.0, 5.523, 0.0], [-7.971, -2.761, 0.0], [1.905, -1.409, 35.447]], "species": ["Cr", "Cr", "Cr", "Cr", "Cr", "Cr", "Cr", "Cr", "Cr", "Cr", "Cr", "Cr", "Cr", "Cr", "Cr", "Cr", "N", "N", "N", "N", "Cr", "Ga", "Ga", "Ga", "Ga", "N", "N", "N", "N", "N", "Ga", "Ga", "Ga", "Ga", "Ga", "N", "N", "N", "N", "N", "Ga", "Ga", "Ga", "Ga", "Ga", "N", "N", "N", "N", "N", "Ga", "Ga", "Ga", "Ga", "Ga", "N", "N", "N", "N", "N", "Ga", "Ga", "Ga", "Ga", "Ga", "N", "N", "N", "N", "N", "Ga", "Ga", "Ga", "Ga", "Ga", "N", "N", "N", "N", "N", "Ga", "Ga", "Ga", "Ga", "Ga", "N", "N", "N", "N", "N", "Ga", "Ga", "Ga", "Ga", "Ga", "N", "N", "N", "Ga", "Cr", "Cr", "Cr", "Cr", "Cr", "Cr", "Cr", "Cr", "Cr", "Cr", "Cr", "Cr", "Cr", "Cr", "Cr", "Cr", "Cr", "Cr", "Cr", "Cr", "Cr", "Cr", "Cr", "Cr", "Cr", "Cr", "Cr", "Cr", "Cr", "Cr", "Cr", "Cr", "Cr", "Cr", "Cr", "Cr", "Cr", "Cr", "Cr"], "cartesian_positions_angstrom": [[-0.57, 2.785, -14.282], [-0.615, 5.546, -14.26], [-4.607, 0.028, -14.311], [-2.579, 4.173, -14.326], [-2.586, 1.412, -14.293], [-6.592, -1.357, -14.227], [-4.592, 2.784, -14.305], [-6.606, 1.408, -14.226], [-2.69, 0.029, -12.313], [-0.625, 1.35, -12.229], [-2.567, 2.802, -12.433], [-4.559, 4.113, -12.341], [-6.592, 2.798, -12.306], [-6.487, 0.003, -12.062], [-4.615, 1.422, -12.275], [-0.598, 4.142, -12.229], [-4.812, 2.804, -10.782], [-7.999, 2.768, -10.745], [-3.14, -0.05, -10.425], [-1.545, 2.757, -10.729], [-3.164, 1.788, -10.353], [-7.76, -0.818, -9.996], [-4.936, -0.786, -10.007], [-6.37, 1.645, -10.071], [-1.565, 4.572, -9.888], [-3.184, 1.853, -8.196], [-6.368, 1.815, -8.121], [-4.811, -0.918, -8.083], [-7.958, -0.932, -8.081], [-1.565, 4.581, -8.002], [-4.752, 2.744, -7.509], [-1.621, 2.716, -7.456], [-3.196, 0.035, -7.498], [-7.936, 2.751, -7.438], [-6.379, -0.001, -7.399], [-6.376, 0.002, -5.475], [-3.19, 0.0, -5.528], [-4.777, 2.757, -5.534], [0.012, -0.002, -5.497], [-1.596, 2.748, -5.503], [-0.004, 1.837, -4.857], [-4.771, -0.93, -4.873], [-6.363, 1.848, -4.86], [-1.598, 4.598, -4.879], [-3.193, 1.833, -4.87], [0.0, 1.841, -2.917], [-4.783, -0.92, -2.917], [-6.377, 1.841, -2.917], [-1.594, 4.602, -2.917], [-3.188, 1.841, -2.917], [-6.377, 0.0, -2.277], [-3.188, 0.0, -2.277], [-4.783, 2.761, -2.277], [0.0, 0.0, -2.277], [-1.594, 2.761, -2.277], [-6.377, 0.0, -0.32], [-3.188, 0.0, -0.32], [-4.783, 2.761, -0.32], [0.0, 0.0, -0.32], [-1.594, 2.761, -0.32], [0.0, 1.841, 0.32], [-4.783, -0.92, 0.32], [-6.377, 1.841, 0.32], [-1.594, 4.602, 0.32], [-3.188, 1.841, 0.32], [0.0, 1.841, 2.277], [-4.783, -0.92, 2.277], [-6.377, 1.841, 2.277], [-1.594, 4.602, 2.277], [-3.188, 1.841, 2.277], [-6.377, 0.0, 2.917], [-3.188, 0.0, 2.917], [-4.783, 2.761, 2.917], [0.0, 0.0, 2.917], [-1.594, 2.761, 2.917], [-6.363, -0.001, 4.859], [-3.196, -0.001, 4.855], [-4.778, 2.766, 4.881], [-0.004, -0.004, 4.87], [-1.595, 2.761, 4.874], [0.017, 1.847, 5.486], [-4.772, -0.909, 5.536], [-6.374, 1.833, 5.498], [-1.619, 4.612, 5.512], [-3.187, 1.82, 5.522], [0.03, 1.847, 7.433], [-1.632, 4.62, 7.458], [-6.375, 1.826, 7.453], [-3.183, 1.813, 7.47], [-4.77, -0.901, 7.494], [-6.364, -0.001, 8.146], [-3.198, 0.006, 8.358], [-1.588, 2.765, 8.0], [-0.014, -0.005, 8.008], [-4.771, 2.762, 8.039], [-1.453, 2.753, 9.904], [-0.0, -0.007, 9.923], [-4.788, 2.749, 9.952], [-6.66, -0.003, 10.877], [-0.779, 1.343, 10.955], [-0.768, 4.159, 10.966], [-2.843, 2.766, 11.127], [-6.546, 2.758, 11.147], [-4.588, -1.313, 11.094], [-4.589, 1.315, 11.108], [-2.735, 0.0, 11.133], [-0.704, 2.76, 13.042], [-2.675, 4.136, 13.096], [-2.672, 1.372, 13.096], [-6.683, -1.395, 13.038], [-0.699, -0.005, 13.082], [-6.687, 1.384, 13.043], [-4.671, 2.758, 13.168], [-4.702, -0.006, 13.128], [-2.676, 2.759, 15.115], [-0.691, 4.144, 15.095], [-2.682, -0.004, 15.12], [-4.679, 1.374, 15.105], [-6.678, 2.755, 15.098], [-0.692, 1.382, 15.094], [-4.685, -1.381, 15.108], [-6.692, -0.005, 15.128], [-2.688, 4.141, 17.114], [-0.691, -0.004, 17.125], [-2.687, 1.378, 17.123], [-4.685, 2.758, 17.135], [-6.675, -1.379, 17.118], [-0.697, 2.761, 17.139], [-4.682, -0.005, 17.146], [-6.664, 1.378, 17.121], [-2.69, -0.007, 19.157], [-0.69, 1.378, 19.139], [-2.698, 2.761, 19.152], [-4.684, -1.384, 19.125], [-6.665, 0.001, 19.157], [-0.689, 4.136, 19.123], [-4.683, 1.379, 19.161], [-6.662, 2.759, 19.164]]}}, {"contact_face": "(110)", "contact_strains_percent": [4.9, -1.1], "area_angstrom2": 52.8, "formula": "Cr63Ga47N53", "electron_barrier_eV": 1.07, "hole_barrier_eV": 2.08, "interface_energy_J_per_m2": 1.68, "rough_electron_barrier_at_the_opposite_face_eV": 0.93, "k_mesh": [4, 4, 1], "largest_force_eV_per_angstrom": 0.086, "relaxation_settled": true, "thickest_mixed_layer_angstrom": 0.0, "contact_atoms": 63, "contact_atoms_over_3.6_angstrom_from_the_semiconductors": 34, "structure_from_the_learned_potential": {"lattice_angstrom": [[-6.377, 0.0, 0.0], [1.594, -8.284, 0.0], [2.779, 1.048, 35.298]], "species": ["Cr", "Cr", "Cr", "Cr", "Cr", "Cr", "Cr", "Cr", "Cr", "Cr", "Cr", "Cr", "Cr", "Cr", "Cr", "Cr", "Cr", "Cr", "N", "N", "N", "N", "N", "Ga", "Ga", "Ga", "Ga", "Ga", "N", "N", "N", "N", "N", "N", "Ga", "Ga", "Ga", "Ga", "Ga", "Ga", "N", "N", "N", "N", "N", "N", "Ga", "Ga", "Ga", "Ga", "Ga", "Ga", "N", "N", "N", "N", "N", "N", "Ga", "Ga", "Ga", "Ga", "Ga", "Ga", "N", "N", "N", "N", "N", "N", "Ga", "Ga", "Ga", "Ga", "Ga", "Ga", "N", "N", "N", "N", "N", "N", "Ga", "Ga", "Ga", "Ga", "Ga", "Ga", "N", "N", "N", "N", "N", "N", "Ga", "Ga", "Ga", "Ga", "Ga", "Ga", "N", "N", "N", "N", "N", "N", "Ga", "Ga", "Ga", "Ga", "Ga", "Ga", "N", "N", "N", "N", "N", "N", "Cr", "Cr", "Cr", "Cr", "Cr", "Cr", "Cr", "Cr", "Cr", "Cr", "Cr", "Cr", "Cr", "Cr", "Cr", "Cr", "Cr", "Cr", "Cr", "Cr", "Cr", "Cr", "Cr", "Cr", "Cr", "Cr", "Cr", "Cr", "Cr", "Cr", "Cr", "Cr", "Cr", "Cr", "Cr", "Cr", "Cr", "Cr", "Cr", "Cr", "Cr", "Cr", "Cr", "Cr", "Cr"], "cartesian_positions_angstrom": [[-4.308, -7.007, -14.234], [-1.946, -7.967, -14.272], [-4.776, -4.258, -14.18], [-2.504, -5.186, -14.227], [-0.24, -6.112, -14.21], [-5.29, -1.492, -14.263], [-0.756, -3.338, -14.215], [-3.041, -2.446, -14.227], [-1.284, -0.58, -14.212], [-4.582, -5.565, -12.306], [-5.637, -0.089, -12.39], [-2.357, -6.735, -12.326], [-0.904, -2.024, -12.366], [0.096, -7.433, -12.134], [-0.46, -4.744, -12.339], [-5.135, -2.804, -12.257], [-3.372, -1.102, -12.181], [-2.721, -3.858, -12.002], [-1.375, -7.899, -10.917], [-3.137, -5.561, -10.896], [-2.205, -2.3, -11.07], [-4.912, -8.233, -10.616], [0.228, -5.673, -10.772], [-5.006, -1.236, -10.157], [0.324, -3.671, -10.105], [-4.591, -6.469, -9.878], [-1.723, -0.844, -9.93], [-1.528, -6.219, -9.942], [-4.805, -0.94, -8.227], [0.012, -3.7, -8.195], [-4.737, -6.445, -8.01], [-1.624, -0.914, -8.062], [-1.581, -6.407, -8.071], [-3.194, -3.689, -8.053], [-6.37, -0.027, -7.444], [-4.73, -2.789, -7.481], [0.03, -5.503, -7.425], [-1.637, -2.81, -7.506], [-3.24, 0.002, -7.47], [-3.171, -5.437, -7.398], [-3.18, -5.53, -5.469], [-4.794, -2.751, -5.522], [0.008, -5.516, -5.503], [-1.577, -2.761, -5.532], [-3.204, 0.0, -5.532], [-0.0, -0.006, -5.515], [-4.774, -6.445, -4.856], [0.001, -3.666, -4.859], [-1.59, -6.444, -4.855], [-3.183, -3.67, -4.875], [-4.788, -0.927, -4.856], [-1.599, -0.931, -4.874], [-4.783, -6.443, -2.917], [0.0, -3.682, -2.917], [-1.594, -6.443, -2.917], [-3.188, -3.682, -2.917], [-4.783, -0.92, -2.917], [-1.594, -0.92, -2.917], [-3.188, -5.522, -2.277], [-4.783, -2.761, -2.277], [0.0, -5.522, -2.277], [-1.594, -2.761, -2.277], [-3.188, 0.0, -2.277], [0.0, 0.0, -2.277], [-3.188, -5.522, -0.32], [-4.783, -2.761, -0.32], [0.0, -5.522, -0.32], [-1.594, -2.761, -0.32], [-3.188, 0.0, -0.32], [0.0, 0.0, -0.32], [-4.783, -6.443, 0.32], [0.0, -3.682, 0.32], [-1.594, -6.443, 0.32], [-3.188, -3.682, 0.32], [-4.783, -0.92, 0.32], [-1.594, -0.92, 0.32], [-4.783, -6.443, 2.277], [0.0, -3.682, 2.277], [-1.594, -6.443, 2.277], [-3.188, -3.682, 2.277], [-4.783, -0.92, 2.277], [-1.594, -0.92, 2.277], [-3.188, -5.522, 2.917], [-4.783, -2.761, 2.917], [0.0, -5.522, 2.917], [-1.594, -2.761, 2.917], [-3.188, 0.0, 2.917], [0.0, 0.0, 2.917], [-3.206, -5.518, 4.881], [-4.791, -2.766, 4.87], [-0.023, -5.534, 4.879], [-1.584, -2.757, 4.881], [-3.168, -0.01, 4.878], [0.012, 0.013, 4.874], [-4.804, -6.434, 5.518], [0.001, -3.699, 5.506], [-1.623, -6.454, 5.507], [-3.188, -3.669, 5.491], [-4.773, -0.92, 5.482], [-1.562, -0.917, 5.518], [-4.756, -0.925, 7.419], [-3.187, -3.641, 7.44], [-1.681, -6.478, 7.469], [0.007, -3.727, 7.47], [-4.84, -6.416, 7.49], [-1.506, -0.911, 7.496], [-4.795, -2.748, 8.064], [-3.157, -0.049, 8.079], [-1.57, -2.772, 8.076], [-3.248, -5.474, 8.086], [-4.688, -8.244, 8.119], [-0.098, -5.56, 8.123], [-4.949, -2.514, 9.981], [-1.44, -2.995, 9.99], [-3.0, -0.442, 9.988], [-3.419, -5.078, 9.994], [-4.139, -7.969, 9.997], [-0.587, -5.806, 10.011], [-1.792, -4.609, 11.04], [-4.571, -0.906, 11.05], [-1.206, -7.273, 11.118], [-4.076, -3.688, 11.135], [0.0, -2.744, 11.134], [-3.524, -6.522, 11.142], [-2.278, -1.794, 11.142], [-0.605, -0.02, 11.273], [0.671, -5.472, 11.272], [0.281, -4.126, 13.075], [-0.26, -1.385, 13.083], [0.815, -6.894, 13.108], [-4.304, -2.283, 13.14], [-2.051, -3.23, 13.14], [-1.503, -5.964, 13.146], [-3.248, -7.836, 13.152], [-2.597, -0.452, 13.19], [-3.742, -5.056, 13.193], [-1.219, -7.359, 15.106], [1.075, -8.28, 15.123], [-4.614, -0.921, 15.105], [-2.283, -1.834, 15.112], [0.011, -2.755, 15.113], [-4.071, -3.677, 15.11], [-1.735, -4.589, 15.108], [0.547, -5.513, 15.121], [-3.533, -6.436, 15.108], [-2.561, -0.459, 17.102], [-0.251, -1.377, 17.102], [-4.331, -2.298, 17.1], [-2.024, -3.215, 17.102], [0.276, -4.135, 17.104], [-3.793, -5.054, 17.105], [-1.494, -5.976, 17.099], [0.809, -6.898, 17.098], [-3.262, -7.818, 17.099], [-2.296, -1.832, 19.076], [0.007, -2.755, 19.099], [-4.058, -3.681, 19.082], [-1.77, -4.591, 19.092], [0.535, -5.513, 19.087], [-3.525, -6.44, 19.074], [-1.232, -7.358, 19.078], [1.085, -8.275, 19.087], [-4.591, -0.92, 19.101]]}, "structure_relaxed_in_r2scan": {"lattice_angstrom": [[-6.377, 0.0, 0.0], [1.594, -8.284, 0.0], [2.788, 1.037, 35.264]], "species": ["Cr", "Cr", "Cr", "Cr", "Cr", "Cr", "Cr", "Cr", "Cr", "Cr", "Cr", "Cr", "Cr", "Cr", "Cr", "Cr", "Cr", "Cr", "N", "N", "N", "N", "N", "Ga", "Ga", "Ga", "Ga", "Ga", "N", "N", "N", "N", "N", "N", "Ga", "Ga", "Ga", "Ga", "Ga", "Ga", "N", "N", "N", "N", "N", "N", "Ga", "Ga", "Ga", "Ga", "Ga", "Ga", "N", "N", "N", "N", "N", "N", "Ga", "Ga", "Ga", "Ga", "Ga", "Ga", "N", "N", "N", "N", "N", "N", "Ga", "Ga", "Ga", "Ga", "Ga", "Ga", "N", "N", "N", "N", "N", "N", "Ga", "Ga", "Ga", "Ga", "Ga", "Ga", "N", "N", "N", "N", "N", "N", "Ga", "Ga", "Ga", "Ga", "Ga", "Ga", "N", "N", "N", "N", "N", "N", "Ga", "Ga", "Ga", "Ga", "Ga", "Ga", "N", "N", "N", "N", "N", "N", "Cr", "Cr", "Cr", "Cr", "Cr", "Cr", "Cr", "Cr", "Cr", "Cr", "Cr", "Cr", "Cr", "Cr", "Cr", "Cr", "Cr", "Cr", "Cr", "Cr", "Cr", "Cr", "Cr", "Cr", "Cr", "Cr", "Cr", "Cr", "Cr", "Cr", "Cr", "Cr", "Cr", "Cr", "Cr", "Cr", "Cr", "Cr", "Cr", "Cr", "Cr", "Cr", "Cr", "Cr", "Cr"], "cartesian_positions_angstrom": [[-4.3, -6.994, -14.231], [-1.955, -7.958, -14.267], [-4.768, -4.232, -14.18], [-2.523, -5.187, -14.227], [-0.226, -6.096, -14.201], [-5.319, -1.477, -14.249], [-0.758, -3.33, -14.222], [-3.038, -2.425, -14.221], [-1.277, -0.574, -14.204], [-4.553, -5.554, -12.33], [-5.62, -0.051, -12.386], [-2.382, -6.71, -12.314], [-0.959, -2.024, -12.367], [0.085, -7.434, -12.149], [-0.464, -4.755, -12.365], [-5.128, -2.784, -12.279], [-3.351, -1.074, -12.206], [-2.726, -3.861, -12.044], [-1.384, -7.884, -10.903], [-3.123, -5.529, -10.868], [-2.254, -2.323, -11.04], [-4.928, -8.242, -10.627], [0.196, -5.608, -10.721], [-4.993, -1.253, -10.162], [0.35, -3.646, -10.117], [-4.614, -6.459, -9.9], [-1.744, -0.853, -9.936], [-1.534, -6.206, -9.928], [-4.803, -0.938, -8.205], [0.012, -3.693, -8.181], [-4.744, -6.447, -8.018], [-1.63, -0.916, -8.059], [-1.582, -6.414, -8.055], [-3.2, -3.692, -8.044], [-6.372, -0.028, -7.457], [-4.738, -2.786, -7.484], [0.03, -5.497, -7.432], [-1.636, -2.813, -7.514], [-3.24, -0.001, -7.468], [-3.175, -5.444, -7.407], [-3.182, -5.529, -5.462], [-4.794, -2.75, -5.51], [0.008, -5.516, -5.497], [-1.579, -2.76, -5.524], [-3.204, 0.0, -5.522], [-0.002, -0.004, -5.515], [-4.776, -6.446, -4.864], [0.0, -3.666, -4.866], [-1.591, -6.443, -4.863], [-3.184, -3.67, -4.884], [-4.791, -0.925, -4.864], [-1.6, -0.931, -4.882], [-4.783, -6.443, -2.917], [0.0, -3.682, -2.917], [-1.594, -6.443, -2.917], [-3.188, -3.682, -2.917], [-4.783, -0.92, -2.917], [-1.594, -0.92, -2.917], [-3.188, -5.522, -2.277], [-4.783, -2.761, -2.277], [0.0, -5.522, -2.277], [-1.594, -2.761, -2.277], [-3.188, 0.0, -2.277], [0.0, 0.0, -2.277], [-3.188, -5.522, -0.32], [-4.783, -2.761, -0.32], [0.0, -5.522, -0.32], [-1.594, -2.761, -0.32], [-3.188, 0.0, -0.32], [0.0, 0.0, -0.32], [-4.783, -6.443, 0.32], [0.0, -3.682, 0.32], [-1.594, -6.443, 0.32], [-3.188, -3.682, 0.32], [-4.783, -0.92, 0.32], [-1.594, -0.92, 0.32], [-4.783, -6.443, 2.277], [0.0, -3.682, 2.277], [-1.594, -6.443, 2.277], [-3.188, -3.682, 2.277], [-4.783, -0.92, 2.277], [-1.594, -0.92, 2.277], [-3.188, -5.522, 2.917], [-4.783, -2.761, 2.917], [0.0, -5.522, 2.917], [-1.594, -2.761, 2.917], [-3.188, 0.0, 2.917], [0.0, 0.0, 2.917], [-3.206, -5.516, 4.872], [-4.789, -2.762, 4.862], [-0.024, -5.531, 4.87], [-1.584, -2.756, 4.871], [-3.164, -0.006, 4.869], [0.016, 0.014, 4.866], [-4.805, -6.433, 5.522], [0.002, -3.696, 5.512], [-1.624, -6.451, 5.515], [-3.188, -3.667, 5.499], [-4.767, -0.917, 5.49], [-1.558, -0.916, 5.521], [-4.739, -0.918, 7.422], [-3.186, -3.638, 7.442], [-1.687, -6.475, 7.472], [0.011, -3.725, 7.467], [-4.845, -6.416, 7.484], [-1.495, -0.913, 7.486], [-4.794, -2.742, 8.08], [-3.138, -0.046, 8.09], [-1.564, -2.772, 8.086], [-3.259, -5.469, 8.094], [-4.676, -8.243, 8.127], [-0.103, -5.557, 8.131], [-4.945, -2.514, 9.983], [-1.441, -2.979, 9.989], [-2.9, -0.407, 9.994], [-3.522, -5.092, 9.995], [-4.118, -7.985, 10.003], [-0.611, -5.783, 10.021], [-1.762, -4.558, 11.067], [-4.588, -0.936, 11.079], [-1.178, -7.258, 11.122], [-4.078, -3.683, 11.15], [0.004, -2.74, 11.212], [-3.558, -6.525, 11.133], [-2.274, -1.792, 11.154], [-0.622, -0.013, 11.279], [0.678, -5.472, 11.285], [0.29, -4.12, 13.119], [-0.254, -1.369, 13.119], [0.819, -6.886, 13.136], [-4.299, -2.276, 13.162], [-2.044, -3.213, 13.16], [-1.497, -5.951, 13.156], [-3.247, -7.824, 13.154], [-2.601, -0.437, 13.2], [-3.734, -5.049, 13.201], [-1.218, -7.34, 15.118], [1.075, -8.269, 15.139], [-4.601, -0.908, 15.128], [-2.273, -1.82, 15.124], [0.018, -2.744, 15.131], [-4.066, -3.668, 15.124], [-1.732, -4.582, 15.128], [0.556, -5.501, 15.138], [-3.527, -6.431, 15.119], [-2.553, -0.45, 17.103], [-0.244, -1.367, 17.09], [-4.319, -2.282, 17.096], [-2.019, -3.213, 17.098], [0.289, -4.124, 17.092], [-3.788, -5.042, 17.099], [-1.487, -5.967, 17.096], [0.817, -6.89, 17.08], [-3.254, -7.806, 17.099], [-2.287, -1.825, 19.06], [0.02, -2.753, 19.072], [-4.044, -3.674, 19.065], [-1.76, -4.576, 19.057], [0.55, -5.511, 19.074], [-3.522, -6.433, 19.058], [-1.223, -7.343, 19.054], [1.085, -8.277, 19.069], [-4.585, -0.908, 19.067]]}}], "notes_on_the_results": {"notes": ["in cell 1 one or more of the contact's atoms have at least four N neighbours, as in their nitride, which the mixed layer's thickness can miss; the barrier is that of this reacted interface", "in cells 1 and 3 the two interfaces together hold much more N than the semiconductor's formula gives, as the search could add and remove atoms; a real contact with less N to draw on could have another barrier", "the search could add or remove atoms at the chemical potentials given, as if from a reservoir, and the interface energy includes what that gained; had the two crystals been their only source, with pure elements left over, the same cells would give 2.21 J/m², or less if those elements reacted in turn"]}, "run_times": ["structure search with the learned potential PET-MAD, 6 runs (138 to 192 atoms): 517 to 929 s each on 16 vCPUs (AMD EPYC, Intel Xeon).", "r²SCAN relaxation in our DFT code, 3 runs (138 to 192 atoms): 230 to 1,287 s each on 16 vCPUs (AMD EPYC, Intel Xeon).", "r²SCAN single point in our DFT code (192 atoms): 1,000 s on 16 vCPUs (AMD EPYC).", "r²SCAN single point in our DFT code, 2 runs (138 to 163 atoms): 238 to 281 s each on 16 vCPUs (AMD EPYC, Intel Xeon)."]}